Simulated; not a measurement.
{"formula": "Sr2ScAlS5", "space_group": "Cmc2_1", "property": "core-level binding energy in X-ray photoemission", "of": {"line": "S 2p3/2"}, "method": {"name": "HSE06 without the valence electrons' spin–orbit coupling, with a core electron taken out of one atom in a supercell of 54 atoms, and the valence electrons relaxed (ΔSCF)", "program": "dft", "known_error": "In our tests without moments, this calculation in HSE06 missed 25 measured lines of B to Ti by 0.45 eV on average, mostly on the low side."}, "notes": ["The hole leaves the supercell charged. The DFT code adds 0.37 eV for its periodic images, with the electrons' permittivity of 4.9 to 5.3 that it gives in r²SCAN.", "Counted from the valence band's top, an energy tells as much of that top as of the atom's charge, and a spectrum that is counted from the Fermi level would lie higher.", "The sites of S are numbered as the structure lists them, and a value without a site is the mean over its atoms.", "The energies are the calculation's own, with no measured line to set their scale. In the supercell, the DFT code's search for a lower state of the electrons was off. Satellites, vibrations and surfaces are left out.", "The remaining notes are on the crystal's structure and ground state.", "The gap in r²SCAN is typically 20 to 30% too narrow, by our tests."], "values": {"binding_energy_from_the_valence_band_top_eV": 159.65, "binding_energy_from_the_valence_band_top_by_site_eV": {"S1": 160.24, "S2": 159.32, "S3": 159.96, "S4": 159.19, "S5": 159.55}, "counted_from": "the valence band's top"}, "structure": {"cell": {"a": 3.864, "b": 17.317, "c": 12.316}, "sites": [["Sr", "4a", 0, 0.1164, 0], ["Sr", "4a", 0, 0.1298, 0.3616], ["Sc", "4a", 0, 0.2101, 0.6544], ["Al", "4a", 0, 0.4393, 0.2479], ["S", "4a", 0, 0.0495, 0.647], ["S", "4a", 0, 0.2919, 0.0176], ["S", "4a", 0, 0.3132, 0.3019], ["S", "4a", 0, 0.3516, 0.6769], ["S", "4a", 0, 0.5007, 0.4039]], "relaxed_in": "r²SCAN", "starting_structure": "a calculated one from the Alexandria database"}, "ground_state": {"method": "r²SCAN", "program": "dft", "energy_above_hull_meV_per_atom": 12, "magnetic_order": "none"}, "notes_on_the_results": {"notes": ["The same calculation in plain r²SCAN gives a mean of 162.06 eV. Part of that difference is the core's own, and alike in all of the element's crystals."]}, "run_times": {"this_property": ["HSE06 single point (18 atoms, 12 k-points): 17 s on 16 vCPUs (AMD EPYC).", "r²SCAN DFPT permittivity and Born charges with their ground state (18 atoms, 81 k-points, further k-points of its own for the field's response): 21 s on 16 vCPUs (AMD EPYC).", "pydefect, image-charge correction: 2 s on 4 vCPUs (AMD EPYC).", "HSE06 ΔSCF core-level binding energy from a ground state and a spin-polarised core-hole run, 5 runs (54 atoms, 4 k-points): 5.1 to 15 min each on 32 vCPUs, summing to 45 min.", "r²SCAN single point (18 atoms, 12 k-points): 10 s on 4 vCPUs (AMD EPYC).", "r²SCAN ΔSCF core-level binding energy from a ground state and a spin-polarised core-hole run, 5 runs (54 atoms, 4 k-points): 29 to 68 s each on 16 vCPUs, summing to 3.9 min.", "Together these used 25 vCPU-hours."]}}